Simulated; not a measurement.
{"formula": "C9H10N2S2", "space_group": "P-1", "property": "effective masses", "method": {"name": "r²SCAN+rVV10 without spin–orbit coupling or phonons, as the bare bands' conductivity masses, averaged over each edge's carriers at 300 K", "program": "The DFT code and BoltzTraP2 26.3.1", "known_error": "We have no test on crystals of molecules or on bands as narrow as its electrons', whose masses depend strongly on the functional, and whose real carriers often hop as small polarons."}, "notes": ["A carrier's mass is the harmonic mean over directions.", "The distance to the next band is the least at one k-point, among the states within 0.1 eV of the edge.", "Values are capped at 50 mₑ. A heavier mass is only rough, and the interpolation's noise can make it far too light.", "The remaining notes are on the crystal's structure and ground state.", "In a crystal of molecules, the gap in r²SCAN+rVV10 was typically 35 to 45% narrower than by G₀W₀ in our tests."], "values": {"electron_mass_mₑ": 3.2, "electron_masses_by_direction_mₑ": {"at 8° from [01−1]": 1.6, "at 6° from a": 4.4, "at 9° from [1−1−1]": 16}, "electron_density_of_states_mass_mₑ": 3.8, "effective_density_of_conduction_states_at_300_K_per_cm3": 1.9e+20, "conduction_bottom_at": "Γ", "distance_to_the_next_conduction_band_eV": 0.03, "hole_mass_mₑ": 2.2, "hole_masses_by_direction_mₑ": {"at 6° from [01−1]": 0.85, "at 8° from a": 6.1, "at 10° from [011]": "over 50"}, "hole_density_of_states_mass_mₑ": 4.5, "effective_density_of_valence_states_at_300_K_per_cm3": 2.4e+20, "valence_top_at": "Γ", "distance_to_the_next_valence_band_eV": 0.16}, "structure": {"cell": {"a": 5.827, "b": 9.235, "c": 9.858, "alpha": 71.23, "beta": 78.11, "gamma": 78.63}, "sites": [["C", "2i", 0.0091, 0.1656, 0.1173], ["C", "2i", 0.033, 0.6937, 0.9863], ["C", "2i", 0.1031, 0.0953, 0.7463], ["C", "2i", 0.1433, 0.9448, 0.8504], ["C", "2i", 0.2282, 0.6599, 0.0585], ["C", "2i", 0.2248, 0.6814, 0.5251], ["C", "2i", 0.3388, 0.9102, 0.9229], ["C", "2i", 0.3812, 0.7686, 0.0264], ["C", "2i", 0.4297, 0.2758, 0.3467], ["H", "2i", 0.0192, 0.3543, 0.58], ["H", "2i", 0.0881, 0.3901, -0.0129], ["H", "2i", 0.1609, 0.1386, 0.173], ["H", "2i", 0.2206, 0.1783, 0.7361], ["H", "2i", 0.2587, 0.5501, 0.1405], ["H", "2i", 0.3149, 0.1935, 0.3516], ["H", "2i", 0.3236, 0.3783, 0.3707], ["H", "2i", 0.4576, 0.9956, 0.8962], ["H", "2i", 0.4621, 0.6929, 0.7596], ["H", "2i", 0.5318, 0.7427, 0.0833], ["N", "2i", 0.0618, 0.8698, 0.3325], ["N", "2i", 0.0802, 0.7246, 0.4246], ["S", "2i", 0.2337, 0.507, 0.6467], ["S", "2i", 0.3884, 0.8248, 0.5155]], "relaxed_in": "r²SCAN+rVV10", "starting_structure": "a measured one from the Crystallography Open Database"}, "ground_state": {"method": "r²SCAN+rVV10", "program": "dft", "energy_above_hull_meV_per_atom": 227, "magnetic_order": "none"}, "notes_on_the_results": {"notes": ["Holes, whose edge lies at Γ: 0.85 mₑ at 6° from [01−1], 6.13 at 8° from a and 67 at 10° from [011], with a harmonic mean of 2.22. Their density-of-states mass, with all bands and valleys, is 4.52 mₑ. At the edge's own wavevector, the next band lies 0.33 eV lower. Among the states within 0.1 eV of the edge, that vertical distance falls to about 0.16 eV.", "The remaining notes are on the crystal's structure and ground state.", "Its volume ends 7% smaller than in the measured structure from which it began. The calculation leaves out thermal and zero-point expansion."]}, "run_times": {"this_property": ["r²SCAN+rVV10 single point with band energies, 5 runs (46 atoms, 24 k-points): from 11 s (bands at 61 k-points) to 36 s (bands at 320 k-points) on 16 vCPUs, summing to 1.9 min.", "BoltzTraP2, band interpolation and Boltzmann transport (46 atoms, 5 bands, 590 irreducible k-points): 7 s on 4 vCPUs (AMD EPYC).", "Together these used 31 vCPU-minutes."]}}